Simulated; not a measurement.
{"formula": "Au4GaBi2Sb", "space_group": "P2/m", "property": "electric field gradients and quadrupole couplings", "method": {"name": "r²SCAN", "program": "dft", "known_error": "These runs use's own PAW data, which differ from the ground state's."}, "notes": ["Spin–orbit coupling is left out, which can move the gradients at and beside Au, Bi and Sb. In our tests it moved some heavy elements' by next to nothing, and Bi's in Bi₂Se₃ by over half."], "caution": "Some of these results are doubtful; see the notes after them.", "structure": {"cell": {"a": 6.85, "b": 4.168, "c": 6.978, "beta": 111.63}, "sites": [["Au", "2m", 0.2239, 0, 0.7509], ["Au", "2n", 0.21, 0.5, 0.2223], ["Ga", "1a", 0, 0, 0], ["Bi", "1e", 0.5, 0.5, 0], ["Bi", "1g", 0.5, 0, 0.5], ["Sb", "1f", 0, 0.5, 0.5]], "relaxed_in": "r²SCAN", "starting_structure": "a calculated one from the Alexandria database"}, "values": {"sites": {"Au1": {"Vzz_1e21_V_per_m2": -6.79, "asymmetry": 0.78, "isotope": "197Au", "quadrupole_coupling_size_MHz": 89.8, "highest_NQR_line_MHz": 49.3}, "Au2": {"Vzz_1e21_V_per_m2": 2.72, "asymmetry": 0.94, "isotope": "197Au", "quadrupole_coupling_size_MHz": 36.0, "highest_NQR_line_MHz": 20.4}, "Ga": {"Vzz_1e21_V_per_m2": -4.01, "asymmetry": 0.73, "isotope": "69Ga", "quadrupole_coupling_size_MHz": 16.6, "highest_NQR_line_MHz": 8.99}, "Bi1": {"Vzz_1e21_V_per_m2": 14.3, "asymmetry": 0.35, "Vzz_axis": "at 64° to its shortest bond (to Au)", "isotope": "209Bi", "quadrupole_coupling_size_MHz": 146, "highest_NQR_line_MHz": 24.1}, "Bi2": {"Vzz_1e21_V_per_m2": -12.3, "asymmetry": 0.76, "Vzz_axis": "at 86° to its shortest bond (to Au)", "isotope": "209Bi", "quadrupole_coupling_size_MHz": 126, "highest_NQR_line_MHz": 19.9}, "Sb": {"Vzz_1e21_V_per_m2": 6.13, "asymmetry": 0.46, "isotope": "121Sb", "quadrupole_coupling_size_MHz": 80.5, "highest_NQR_line_MHz": 23.2}}}, "ground_state": {"method": "r²SCAN", "program": "dft", "energy_above_hull_meV_per_atom": 60, "magnetic_order": "none"}, "notes_on_the_results": {"notes": ["The gradients are for atoms at rest. Vzz is the tensor's principal value of largest size. A coupling is the size of eQVzz/h, for the isotope's tabulated quadrupole moment Q (Stone, IAEA, INDC(NDS)-0833, 2021, and for Bi arXiv:2503.19488). A site's number counts its element's sites in the structure's order.", "At Bi1, a coarser mesh of k-points changes the gradient by 10%.", "By Löwdin's projections in the DFT code, Bi1's p orbital along the axis of Vzz holds 1.03 electrons, and the two across it 1.07 each on average; Bi2's p orbital along the axis of Vzz holds 1.06 electrons, and the two across it 1.04 each on average. These counts move charge from anions to cations, so they compare only between sites with like neighbours, and to about 0.03 electron. In our tests an imbalance of under 0.2 electron followed the gradient poorly.", "The gradient at Au1 and Au2 is less sure than the known error says. Those of linear gold(I) were 11 to 38% too small, and those of square-planar gold(III) up to 1.9 mm/s off, most of all where the measured one is near zero.", "At Au1, Au2, Ga and Sb, a coarser mesh of k-points may change the gradient by up to a quarter, or by 0.04 × 10²¹ V/m² where it is small.", "Where the asymmetry is near 1, Vzz's sign and axis say little."]}, "run_times": {"this_property": ["r²SCAN single point with electric field gradients (8 atoms, 2,240 k-points): 55 s on 16 vCPUs (Intel Xeon).", "r²SCAN single point with electric field gradients on a coarser k-mesh as a check (8 atoms, 1,008 k-points): 2.9 min on 4 vCPUs (Intel Xeon).", "r²SCAN single point (8 atoms, 490 k-points): 17 s on 16 vCPUs (AMD EPYC).", "Together these used 31 vCPU-minutes."]}}